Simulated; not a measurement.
{"formula": "Mg2GaVO6", "space_group": "R3", "property": "Raman spectrum", "method": {"name": "harmonic modes at Γ, from force constants, Born charges and Raman tensors by perturbation theory in r²SCAN, with Placzek's formula for a powder's areas at 532 nm and 300 K, off resonance", "program": "The DFT code, with our own scripts for the modes, their symmetries and their areas", "known_error": "In our tests on 40 insulators, half of 110 measured Raman lines were met within 1.4%, and nine in ten within 7%; the line of largest area was the one that is measured strongest in 8 of 10 crystals (whose spectra we took from memory), and no efficiency was set against a measured one."}, "notes": ["Strongest means of largest area. Widths aren't calculated, and a narrow line may stand taller.", "Only a few kinds of bond are examined in naming a mode's motion, so it may also stretch others.", "Stability away from Γ wasn't calculated.", "The remaining notes are on the crystal's structure and ground state.", "In our tests on thirteen oxides of pentavalent V, the gap in r²SCAN was from 13% narrower than the measured one to 30% wider, and more often wider."], "caution": "Some of these results are doubtful; see the notes after them.", "values": {"lines_allowed_by_symmetry": 18, "strongest_line_cm-1": 120, "strongest_line_percent_of_area": 27, "strongest_line_efficiency_1e-9_per_cm_per_sr": 1100, "total_efficiency_1e-9_per_cm_per_sr": 4000, "lines": [{"frequency_cm-1": 120, "symmetry": "A", "area_percent_of_strongest": 100, "kinetic_energy_and_motion": "Ga 63%, O 30%"}, {"frequency_cm-1": 178, "symmetry": "E", "area_percent_of_strongest": 14, "kinetic_energy_and_motion": "O 51%, Ga 33%"}, {"frequency_cm-1": 265, "symmetry": "E", "area_percent_of_strongest": 24, "kinetic_energy_and_motion": "O 71%, V 20%"}, {"frequency_cm-1": 274, "symmetry": "A", "area_percent_of_strongest": 39, "kinetic_energy_and_motion": "Mg 75%, V 19%"}, {"frequency_cm-1": 309, "symmetry": "E", "area_percent_of_strongest": 12, "kinetic_energy_and_motion": "Mg 62%, O 18%"}, {"frequency_cm-1": 312, "symmetry": "A", "area_percent_of_strongest": 7, "kinetic_energy_and_motion": "O 52%, Mg 40%"}, {"frequency_cm-1": 339, "symmetry": "E", "area_percent_of_strongest": 8, "kinetic_energy_and_motion": "Mg 50%, O 47%"}, {"frequency_cm-1": 368, "symmetry": "E", "area_percent_of_strongest": 6, "kinetic_energy_and_motion": "O 67%, Mg 25%"}, {"frequency_cm-1": 395, "symmetry": "A", "area_percent_of_strongest": 12, "kinetic_energy_and_motion": "O 83%, Mg 16%"}, {"frequency_cm-1": 426, "symmetry": "A", "area_percent_of_strongest": 5, "kinetic_energy_and_motion": "V 44%, Mg 35%, O 17%"}, {"frequency_cm-1": 450, "symmetry": "E", "area_percent_of_strongest": 7, "kinetic_energy_and_motion": "O 69%, Mg 23%"}, {"frequency_cm-1": 459, "symmetry": "A", "area_percent_of_strongest": 5, "kinetic_energy_and_motion": "O 94%"}, {"frequency_cm-1": 483, "symmetry": "E", "area_percent_of_strongest": 16, "kinetic_energy_and_motion": "O 81%, Mg 16%"}, {"frequency_cm-1": 556, "symmetry": "A", "area_percent_of_strongest": 2, "kinetic_energy_and_motion": "O 95%"}, {"frequency_cm-1": 641, "symmetry": "A", "area_percent_of_strongest": 37, "kinetic_energy_and_motion": "O 94%; stretches Ga–O and V–O"}, {"frequency_cm-1": 647, "symmetry": "E", "area_percent_of_strongest": 25, "kinetic_energy_and_motion": "O 68%, V 25%; stretches V–O"}, {"frequency_cm-1": 670, "symmetry": "E", "area_percent_of_strongest": 15, "kinetic_energy_and_motion": "O 92%; stretches Ga–O and V–O"}, {"frequency_cm-1": 789, "symmetry": "A", "area_percent_of_strongest": 31, "kinetic_energy_and_motion": "O 95%; stretches V–O"}], "optical_modes_by_where_symmetry_allows_them": {"Raman and infrared": "9A + 9E"}, "mean_electronic_permittivity": 4.75}, "structure": {"cell": {"a": 5.047, "c": 13.56}, "sites": [["Mg", "3a", 0, 0, 0], ["Mg", "3a", 0, 0, 0.4943], ["Ga", "3a", 0, 0, 0.7234], ["V", "3a", 0, 0, 0.21], ["O", "9b", 0.0047, 0.3748, 0.9326], ["O", "9b", 0.0438, 0.682, 0.77]], "relaxed_in": "r²SCAN", "starting_structure": "a calculated one from the Alexandria database"}, "ground_state": {"method": "r²SCAN", "program": "dft", "energy_above_hull_meV_per_atom": 101, "magnetic_order": "none"}, "notes_on_the_results": {"notes": ["In the vibration at 120 cm⁻¹, with the largest move of an atom taken as 0.1 Å, the first-order changes of length include +0.03 Å for Ga–O (1.84 Å long) and 0.00 to +0.03 Å for Mg–O (2.00 to 2.15 Å long, and changing most at 2.15).", "For the three strongest lines, the sites with at least 15% of the kinetic energy are: Ga (63%) and O1 (19%) in the A line at 120 cm⁻¹; Mg2 (74%) and V (19%) in the A line at 274 cm⁻¹; O2 (75%) and O1 (19%) in the A line at 641 cm⁻¹. An element's sites are numbered in the structure's order.", "With a least direct gap of only 2.51 eV in r²SCAN, the Raman strengths are rough, and in our test a gap of 1.2 eV gave ZnO the wrong strongest line. They grow fast as a gap narrows, so any error in the gap shows in them, and a laser of 2.33 eV that is near the real gap, or above it, gives other strengths, by resonance.", "Polar modes are given at their transverse frequencies, with only the Raman area that is scattered within about 15 cm⁻¹ of those. Their longitudinal and oblique waves scatter at other frequencies, up to 825 cm⁻¹, and are left out of the lines, the total and the shares."]}, "run_times": {"this_property": ["r²SCAN DFPT Γ-point phonons, permittivity and Born charges with their ground state (10 atoms, 162 k-points, further k-points of its own for the field's response): 33 s on 16 vCPUs (Intel Xeon).", "r²SCAN DFPT Raman tensors and χ⁽²⁾ with their ground state (10 atoms, 5×5×5 k-mesh, further k-points of its own for the field's response): 56 s on 16 vCPUs (Intel Xeon).", "Together these used 24 vCPU-minutes."]}}